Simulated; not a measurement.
{"material": "Si₀.₀₆₂₅Ge₀.₉₃₇₅/Si₀.₁₈₇₅Ge₀.₈₁₂₅ on Si₀.₀₆₂₅Ge₀.₉₃₇₅(001)", "family": "junctions of silicon, germanium and tin", "design": {"substrate": "Si0.0625Ge0.9375", "face": "001", "first": "Si0.0625Ge0.9375", "second": "Si0.1875Ge0.8125"}, "junction": "Si₀.₀₆₂₅Ge₀.₉₃₇₅/Si₀.₁₈₇₅Ge₀.₈₁₂₅ on Si₀.₀₆₂₅Ge₀.₉₃₇₅(001)", "substrate": "Si0.0625Ge0.9375", "face": "001", "method": "VASP. Each layer is strained to the substrate's lattice and relaxed in r²SCAN+rVV10. Its band edges are HSE06's, plus the shift that spin–orbit coupling gives the valence edge in r²SCAN. A superlattice of the two, relaxed in r²SCAN, lines them up. An alloy's conduction edge is the centre of its lowest unfolded valley. Its valence edge comes from the centre of its cell's three top levels, split again by the standard three-band formula, with its parents' calculated splitting under this strain and the cell's own strength of spin–orbit coupling.", "check_against_measurements": {"summary": "Against 19 measured junctions on (001), the barrier for holes missed by 0.10 eV on average, which passed narrowly. Most were measured by only one laboratory each, 17 have pure silicon as one side, and only three differ in tin, by up to 10%. The four barriers for electrons all join silicon to alloys with at most 35% germanium, so those in germanium-rich or tin alloys are unchecked, as are junctions of germanium with its tin alloys, the (110) face and the gaps.", "properties": {"barrier for holes": {"bar": "met", "least_change_taken_as_resolved": "0.2 eV"}, "barrier for electrons": {"bar": "missed, with only four measured junctions against the six needed, though those were 0.05 eV off on average", "least_change_taken_as_resolved": "0.2 eV"}}}, "limits": "The atoms are at rest and the interfaces abrupt. Each layer is taken as coherent and uniform, whether or not it could be grown so. This method's gaps are mostly too small, by up to about 0.3 eV in cubic III–V compounds, 0.5 in cubic II–VI ones and 0.9 in ZnO, so it can close a narrow gap that is really open. Against the centre of the top levels in cells of 256 atoms, in r²SCAN without spin–orbit coupling, an alloy's valence edge was mostly within 0.04 eV, but up to 0.12 too low in alloys of very unlike anions, whose highest, partly localised level lay up to 0.18 above it. The small cell also mixes the valleys, so the conduction edge can lie 0.3 eV above the cell's lowest level, and is then uncertain by about 0.1.", "definition": "A barrier is the step in energy that a carrier meets in passing from the first layer into the second, as the mean of the superlattice's two interfaces. For electrons it is the second layer's conduction edge less the first's, and for holes the first layer's valence edge less the second's.", "barriers_eV": {"HSE06": {"electrons": -0.003, "holes": 0.051}, "HSE06 with spin–orbit coupling": {"electrons": -0.003, "holes": 0.079}}, "alignment_as_calculated": "of type II, with electrons in the second layer and holes in the first, whose edges lie 0.78 eV apart, though its smaller barrier is near enough to zero for the method's error to change the type", "first_layer": {"material": "Si0.0625Ge0.9375", "cell": "one special quasirandom structure of 32 atoms", "unstrained_a_by_Vegards_law_A": 5.637, "mean_strain_in_plane_percent": 0.0, "strain_along_growth_axis_percent": -0.01, "mean_tensile_stress_in_plane_GPa": 0.0, "mean_bond_lengths_A": {"Ge–Ge": 2.446, "Si–Ge": 2.407}, "band_gap_eV": {"HSE06": 0.874, "HSE06 with spin–orbit coupling": 0.783}, "HSE06_valleys_above_conduction_edge_eV": {"L": [0.0, 0.0, 0.0, 0.0], "Δ": [0.17, 0.17, 0.16], "Γ": [0.21], "X": [0.35, 0.32, 0.31]}, "splitting_of_top_two_valence_bands_from_its_parents_under_this_strain_eV": 0.0, "small_cells_own_highest_level_above_the_valence_edge_eV": 0.001, "structure_before_relaxing": {"cell_A": [[7.972, 0.0, 0.0], [0.0, 7.972, 0.0], [0.0, 0.0, 11.274]], "symbols": ["Ge", "Si", "Ge", "Ge", "Ge", "Ge", "Ge", "Ge", "Ge", "Ge", "Ge", "Ge", "Ge", "Ge", "Ge", "Ge", "Ge", "Ge", "Ge", "Ge", "Ge", "Ge", "Ge", "Si", "Ge", "Ge", "Ge", "Ge", "Ge", "Ge", "Ge", "Ge"], "positions_A": [[0.0, 0.0, 0.705], [1.993, 0.0, 2.114], [1.993, 1.993, 3.523], [0.0, 1.993, 4.932], [0.0, 0.0, 6.342], [1.993, 0.0, 7.751], [1.993, 1.993, 9.16], [0.0, 1.993, 10.569], [0.0, 3.986, 0.705], [1.993, 3.986, 2.114], [1.993, 5.979, 3.523], [0.0, 5.979, 4.932], [0.0, 3.986, 6.342], [1.993, 3.986, 7.751], [1.993, 5.979, 9.16], [0.0, 5.979, 10.569], [3.986, 0.0, 0.705], [5.979, 0.0, 2.114], [5.979, 1.993, 3.523], [3.986, 1.993, 4.932], [3.986, 0.0, 6.342], [5.979, 0.0, 7.751], [5.979, 1.993, 9.16], [3.986, 1.993, 10.569], [3.986, 3.986, 0.705], [5.979, 3.986, 2.114], [5.979, 5.979, 3.523], [3.986, 5.979, 4.932], [3.986, 3.986, 6.342], [5.979, 3.986, 7.751], [5.979, 5.979, 9.16], [3.986, 5.979, 10.569]]}, "structure_after_relaxing": {"cell_A": [[7.972, 0.0, 0.0], [0.0, 7.972, 0.0], [0.0, 0.0, 11.273]], "symbols": ["Ge", "Si", "Ge", "Ge", "Ge", "Ge", "Ge", "Ge", "Ge", "Ge", "Ge", "Ge", "Ge", "Ge", "Ge", "Ge", "Ge", "Ge", "Ge", "Ge", "Ge", "Ge", "Ge", "Si", "Ge", "Ge", "Ge", "Ge", "Ge", "Ge", "Ge", "Ge"], "positions_A": [[0.027, 0.001, 0.728], [1.997, 0.004, 2.106], [1.993, 1.965, 3.499], [0.005, 1.989, 4.925], [0.0, 0.005, 6.347], [1.997, 0.005, 7.757], [2.021, 1.993, 9.183], [0.004, 1.988, 10.575], [0.0, 3.986, 0.704], [1.998, 3.982, 2.107], [1.998, 6.007, 3.492], [0.005, 5.983, 4.925], [0.004, 3.981, 6.341], [1.997, 3.981, 7.757], [1.993, 5.979, 9.159], [0.004, 5.984, 10.575], [3.958, 0.028, 0.704], [5.974, 0.004, 2.107], [5.979, 1.992, 3.522], [3.981, 1.989, 4.925], [3.986, 0.0, 6.341], [5.975, 0.005, 7.757], [5.951, 1.988, 9.189], [3.982, 1.988, 10.575], [3.985, 3.959, 0.681], [5.974, 3.982, 2.107], [5.975, 5.98, 3.517], [3.981, 5.983, 4.925], [3.981, 3.986, 6.335], [5.975, 3.981, 7.757], [5.978, 5.983, 9.165], [3.982, 5.984, 10.574]]}}, "second_layer": {"material": "Si0.1875Ge0.8125", "cell": "one special quasirandom structure of 32 atoms", "unstrained_a_by_Vegards_law_A": 5.609, "mean_strain_in_plane_percent": 0.5, "strain_along_growth_axis_percent": -0.5, "mean_tensile_stress_in_plane_GPa": 0.9, "mean_bond_lengths_A": {"Ge–Ge": 2.447, "Si–Ge": 2.41, "Si–Si": 2.369}, "band_gap_eV": {"HSE06": 0.922, "HSE06 with spin–orbit coupling": 0.859}, "HSE06_valleys_above_conduction_edge_eV": {"Δ": [0.11, 0.11, 0.0], "L": [0.04, 0.05, 0.05, 0.04], "X": [0.24, 0.22, 0.13], "Γ": [0.45]}, "splitting_of_top_two_valence_bands_from_its_parents_under_this_strain_eV": 0.047, "small_cells_own_highest_level_above_the_valence_edge_eV": 0.002, "structure_before_relaxing": {"cell_A": [[7.972, 0.0, 0.0], [0.0, 7.972, 0.0], [0.0, 0.0, 11.166]], "symbols": ["Ge", "Ge", "Si", "Ge", "Si", "Ge", "Ge", "Ge", "Ge", "Ge", "Ge", "Ge", "Si", "Ge", "Ge", "Ge", "Ge", "Si", "Ge", "Ge", "Ge", "Ge", "Ge", "Ge", "Ge", "Ge", "Si", "Ge", "Ge", "Si", "Ge", "Ge"], "positions_A": [[0.0, 0.0, 0.698], [1.993, 0.0, 2.094], [1.993, 1.993, 3.489], [0.0, 1.993, 4.885], [0.0, 0.0, 6.281], [1.993, 0.0, 7.676], [1.993, 1.993, 9.072], [0.0, 1.993, 10.468], [0.0, 3.986, 0.698], [1.993, 3.986, 2.094], [1.993, 5.979, 3.489], [0.0, 5.979, 4.885], [0.0, 3.986, 6.281], [1.993, 3.986, 7.676], [1.993, 5.979, 9.072], [0.0, 5.979, 10.468], [3.986, 0.0, 0.698], [5.979, 0.0, 2.094], [5.979, 1.993, 3.489], [3.986, 1.993, 4.885], [3.986, 0.0, 6.281], [5.979, 0.0, 7.676], [5.979, 1.993, 9.072], [3.986, 1.993, 10.468], [3.986, 3.986, 0.698], [5.979, 3.986, 2.094], [5.979, 5.979, 3.489], [3.986, 5.979, 4.885], [3.986, 3.986, 6.281], [5.979, 3.986, 7.676], [5.979, 5.979, 9.072], [3.986, 5.979, 10.468]]}, "structure_after_relaxing": {"cell_A": [[7.972, 0.0, 0.0], [0.0, 7.972, 0.0], [0.0, 0.0, 11.162]], "symbols": ["Ge", "Ge", "Si", "Ge", "Si", "Ge", "Ge", "Ge", "Ge", "Ge", "Ge", "Ge", "Si", "Ge", "Ge", "Ge", "Ge", "Si", "Ge", "Ge", "Ge", "Ge", "Ge", "Ge", "Ge", "Ge", "Si", "Ge", "Ge", "Si", "Ge", "Ge"], "positions_A": [[-0.031, -0.001, 0.727], [1.989, 0.026, 2.122], [1.984, 1.996, 3.507], [0.019, 1.993, 4.907], [-0.001, 0.001, 6.266], [1.965, -0.005, 7.645], [1.985, 1.989, 9.064], [-0.013, 1.992, 10.472], [-0.001, 3.985, 0.71], [1.989, 3.959, 2.122], [1.984, 5.975, 3.507], [-0.036, 5.98, 4.907], [-0.029, 3.986, 6.281], [1.966, 3.99, 7.647], [1.985, 5.983, 9.064], [-0.004, 5.979, 10.471], [4.017, -0.001, 0.726], [5.983, -0.026, 2.121], [5.988, 1.966, 3.478], [3.967, 1.994, 4.86], [3.986, 0.001, 6.266], [6.007, 0.005, 7.645], [5.988, 2.021, 9.034], [3.999, 1.992, 10.458], [3.986, 3.985, 0.709], [5.983, 4.013, 2.122], [5.987, 6.005, 3.48], [4.02, 5.98, 4.86], [4.017, 3.986, 6.282], [6.006, 3.982, 7.645], [5.989, 5.952, 9.034], [3.991, 5.979, 10.458]]}}, "superlattice_before_relaxing": {"cell_A": [[7.972, 0.0, 0.0], [0.0, 7.972, 0.0], [0.0, 0.0, 33.652]], "symbols": ["Ge", "Si", "Ge", "Ge", "Ge", "Ge", "Ge", "Ge", "Ge", "Ge", "Ge", "Ge", "Ge", "Ge", "Ge", "Ge", "Ge", "Ge", "Ge", "Ge", "Ge", "Ge", "Ge", "Si", "Ge", "Ge", "Ge", "Ge", "Ge", "Ge", "Ge", "Ge", "Ge", "Si", "Ge", "Ge", "Ge", "Ge", "Ge", "Ge", "Ge", "Ge", "Ge", "Ge", "Ge", "Ge", "Ge", "Ge", "Ge", "Ge", "Si", "Ge", "Si", "Ge", "Ge", "Ge", "Ge", "Ge", "Ge", "Ge", "Si", "Ge", "Ge", "Ge", "Ge", "Si", "Ge", "Ge", "Ge", "Ge", "Ge", "Ge", "Ge", "Ge", "Si", "Ge", "Ge", "Si", "Ge", "Ge", "Ge", "Ge", "Si", "Ge", "Ge", "Ge", "Ge", "Ge", "Ge", "Si", "Ge", "Ge", "Ge", "Ge", "Si", "Ge"], "positions_A": [[0.027, 0.001, 0.728], [1.997, 0.004, 2.106], [1.993, 1.965, 3.499], [0.005, 1.989, 4.925], [0.0, 0.005, 6.347], [1.997, 0.005, 7.757], [2.021, 1.993, 9.183], [0.004, 1.988, 10.575], [0.0, 3.986, 0.704], [1.998, 3.982, 2.107], [1.998, 6.007, 3.492], [0.005, 5.983, 4.925], [0.004, 3.981, 6.341], [1.997, 3.981, 7.757], [1.993, 5.979, 9.159], [0.004, 5.984, 10.575], [3.958, 0.028, 0.704], [5.974, 0.004, 2.107], [5.979, 1.992, 3.522], [3.981, 1.989, 4.925], [3.986, 0.0, 6.341], [5.975, 0.005, 7.757], [5.951, 1.988, 9.189], [3.982, 1.988, 10.575], [3.985, 3.959, 0.681], [5.974, 3.982, 2.107], [5.975, 5.98, 3.517], [3.981, 5.983, 4.925], [3.981, 3.986, 6.335], [5.975, 3.981, 7.757], [5.978, 5.983, 9.165], [3.982, 5.984, 10.574], [0.027, 0.001, 12.0], [1.997, 0.004, 13.379], [1.993, 1.965, 14.771], [0.005, 1.989, 16.198], [0.0, 3.986, 11.977], [1.998, 3.982, 13.38], [1.998, 6.007, 14.765], [0.005, 5.983, 16.198], [3.958, 0.028, 11.977], [5.974, 0.004, 13.38], [5.979, 1.992, 14.795], [3.981, 1.989, 16.197], [3.985, 3.959, 11.954], [5.974, 3.982, 13.379], [5.975, 5.98, 14.789], [3.981, 5.983, 16.198], [7.94, 7.971, 17.636], [1.989, 0.026, 19.031], [1.984, 1.996, 20.416], [0.019, 1.993, 21.815], [7.971, 0.001, 23.175], [1.965, 7.967, 24.554], [1.985, 1.989, 25.973], [7.959, 1.992, 27.381], [7.971, 3.985, 17.619], [1.989, 3.959, 19.031], [1.984, 5.975, 20.416], [7.936, 5.98, 21.816], [7.943, 3.986, 23.19], [1.966, 3.99, 24.555], [1.985, 5.983, 25.973], [7.968, 5.979, 27.38], [4.017, 7.971, 17.635], [5.983, 7.946, 19.03], [5.988, 1.966, 20.387], [3.967, 1.994, 21.769], [3.986, 0.001, 23.175], [6.007, 0.005, 24.554], [5.988, 2.021, 25.943], [3.999, 1.992, 27.367], [3.986, 3.985, 17.618], [5.983, 4.013, 19.031], [5.987, 6.005, 20.389], [4.02, 5.98, 21.769], [4.017, 3.986, 23.19], [6.006, 3.982, 24.554], [5.989, 5.952, 25.943], [3.991, 5.979, 27.367], [7.94, 7.971, 28.798], [1.989, 0.026, 30.193], [1.984, 1.996, 31.578], [0.019, 1.993, 32.978], [7.971, 3.985, 28.782], [1.989, 3.959, 30.193], [1.984, 5.975, 31.578], [7.936, 5.98, 32.978], [4.017, 7.971, 28.797], [5.983, 7.946, 30.192], [5.988, 1.966, 31.55], [3.967, 1.994, 32.931], [3.986, 3.985, 28.781], [5.983, 4.013, 30.193], [5.987, 6.005, 31.551], [4.02, 5.98, 32.931]]}, "superlattice_after_relaxing": {"cell_A": [[7.972, 0.0, 0.0], [0.0, 7.972, 0.0], [0.0, 0.0, 33.652]], "symbols": ["Ge", "Si", "Ge", "Ge", "Ge", "Ge", "Ge", "Ge", "Ge", "Ge", "Ge", "Ge", "Ge", "Ge", "Ge", "Ge", "Ge", "Ge", "Ge", "Ge", "Ge", "Ge", "Ge", "Si", "Ge", "Ge", "Ge", "Ge", "Ge", "Ge", "Ge", "Ge", "Ge", "Si", "Ge", "Ge", "Ge", "Ge", "Ge", "Ge", "Ge", "Ge", "Ge", "Ge", "Ge", "Ge", "Ge", "Ge", "Ge", "Ge", "Si", "Ge", "Si", "Ge", "Ge", "Ge", "Ge", "Ge", "Ge", "Ge", "Si", "Ge", "Ge", "Ge", "Ge", "Si", "Ge", "Ge", "Ge", "Ge", "Ge", "Ge", "Ge", "Ge", "Si", "Ge", "Ge", "Si", "Ge", "Ge", "Ge", "Ge", "Si", "Ge", "Ge", "Ge", "Ge", "Ge", "Ge", "Si", "Ge", "Ge", "Ge", "Ge", "Si", "Ge"], "positions_A": [[0.028, 0.0, 0.732], [1.994, -0.006, 2.116], [1.992, 1.967, 3.495], [0.007, 1.99, 4.929], [0.001, 0.007, 6.353], [1.998, 0.005, 7.762], [2.021, 1.993, 9.188], [0.005, 1.989, 10.581], [-0.005, 3.987, 0.697], [1.994, 3.992, 2.105], [1.994, 6.005, 3.505], [0.004, 5.983, 4.936], [0.005, 3.98, 6.348], [1.998, 3.981, 7.762], [1.994, 5.979, 9.163], [0.006, 5.983, 10.581], [3.957, 0.003, 0.729], [5.977, 0.006, 2.117], [5.98, 1.993, 3.53], [3.979, 1.99, 4.927], [3.985, 0.001, 6.344], [5.974, 0.006, 7.762], [5.951, 1.989, 9.195], [3.981, 1.989, 10.579], [3.991, 3.985, 0.693], [5.977, 3.981, 2.115], [5.979, 5.98, 3.523], [3.982, 5.982, 4.929], [3.981, 3.985, 6.339], [5.974, 3.98, 7.761], [5.978, 5.983, 9.17], [3.98, 5.983, 10.579], [0.028, 0.001, 12.007], [2.0, 0.006, 13.382], [1.995, 1.958, 14.788], [-0.004, 1.981, 16.203], [0.002, 3.985, 11.986], [2.0, 3.979, 13.393], [2.002, 6.013, 14.769], [0.008, 5.989, 16.191], [3.958, 0.029, 11.98], [5.972, 0.003, 13.383], [5.977, 1.991, 14.797], [3.989, 1.981, 16.213], [3.984, 3.957, 11.959], [5.972, 3.982, 13.385], [5.971, 5.98, 14.795], [3.978, 5.989, 16.211], [7.946, 7.968, 17.632], [1.985, 0.026, 19.037], [1.981, 1.998, 20.414], [0.018, 1.995, 21.812], [7.97, 0.001, 23.169], [1.964, 7.967, 24.548], [1.984, 1.989, 25.968], [7.957, 1.993, 27.377], [7.978, 3.988, 17.594], [1.984, 3.959, 19.025], [1.981, 5.973, 20.415], [7.935, 5.978, 21.813], [7.941, 3.986, 23.187], [1.965, 3.99, 24.55], [1.984, 5.982, 25.968], [7.966, 5.978, 27.378], [4.011, 7.97, 17.648], [5.987, 7.945, 19.024], [5.99, 1.968, 20.378], [3.967, 1.996, 21.761], [3.987, 0.001, 23.167], [6.008, 0.005, 24.548], [5.989, 2.022, 25.935], [4.002, 1.993, 27.359], [3.979, 3.986, 17.611], [5.987, 4.014, 19.012], [5.989, 6.003, 20.38], [4.021, 5.978, 21.762], [4.018, 3.986, 23.186], [6.007, 3.982, 24.548], [5.99, 5.951, 25.936], [3.993, 5.978, 27.359], [7.938, 7.971, 28.794], [1.994, 0.026, 30.176], [1.993, 1.989, 31.561], [0.028, 1.983, 32.947], [7.97, 3.985, 28.784], [1.994, 3.959, 30.188], [1.994, 5.982, 31.564], [7.945, 5.991, 32.946], [4.02, 7.971, 28.784], [5.978, 7.946, 30.186], [5.98, 1.959, 31.551], [3.959, 1.983, 32.942], [3.989, 3.985, 28.774], [5.978, 4.014, 30.199], [5.977, 6.013, 31.554], [4.012, 5.991, 32.945]]}, "run_times": ["r²SCAN+rVV10 relaxation of a strained layer in VASP, 2 runs (32 atoms): 1,800 to 1,969 s each on 16 vCPUs (AMD EPYC, Intel Xeon).", "r²SCAN and HSE06 levels of a strained layer in VASP, 2 runs (32 atoms): 2,271 to 2,847 s each on 16 vCPUs (AMD EPYC, Intel Xeon).", "r²SCAN levels of a strained layer, without and with spin–orbit coupling, in VASP, 2 runs (32 atoms): 726 to 1,308 s each on 16 vCPUs (AMD EPYC).", "r²SCAN relaxation of the superlattice in VASP (96 atoms): 1,400 s on 60 vCPUs (AMD EPYC)."]}